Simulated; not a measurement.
{"formula": "SrCd2Sb2", "space_group": "P-3m1", "property": "phonon spectrum", "method": {"name": "harmonic phonons by finite displacements in r²SCAN+rVV10", "program": "The DFT code for the forces and phonopy 4.13 for the interpolation, with our own scripts for the force constants and sums", "known_error": "In our tests of r²SCAN on insulators without moments, the highest optical frequency at Γ, without any longitudinal shift, was typically 1.3% from the measured one (91 crystals) and the entropy at 298 K 1.2% (62), with nine in ten within about 6 and 4%, but one soft polar mode was 30% too low."}, "notes": ["The force constants are from frozen waves at 4 distinct wavevectors, on a superlattice that is at least 9 Å across.", "The LO–TO splitting is from Born charges and ε∞ found by perturbation theory with r²SCAN.", "The optical frequencies at Γ are without the shift of the longitudinal modes.", "On a superlattice under 10 Å across the displacements may be off by 5% or more, since it has few of the long waves on which they rest.", "The sums over the modes are given whether or not the crystal survives to each temperature, and leave out anharmonicity and thermal expansion.", "An instability between the calculated wavevectors could be missed, as could a weak one to a uniform strain.", "The Debye temperature is that of a Debye spectrum with the same mean frequency, and can lie far from the usual one, which rests on the sound waves.", "The dispersion's lines are in the reciprocal axes of the conventional cell, and run from Γ up to the wave that doubles the primitive cell. A point with * is interpolated, which is least sure for the lowest branches, and can make a real mode imaginary. At ζ = 0 the longitudinal modes have their shift for that direction. On a superlattice under 10 Å across, a low mode with * can be off by half or more, as one was in our test of HfVGe.", "The values leave out spin–orbit coupling.", "The remaining notes are on the crystal's structure and ground state.", "The ground state's two gaps alone don't show whether spin–orbit coupling has inverted the bands.", "With spin–orbit coupling a gap in r²SCAN+rVV10 is usually too narrow, unless the bands are inverted, so it needn't be nearer the real one than the gap without."], "caution": "The crystal's structure or ground state is in some doubt; see the notes after the results.", "structure": {"cell": {"a": 4.723, "c": 7.816}, "sites": [["Sr", "1a", 0, 0, 0], ["Cd", "2d", "1/3", "2/3", 0.3691], ["Sb", "2d", "1/3", "2/3", 0.7496]], "relaxed_in": "r²SCAN+rVV10", "starting_structure": "a measured one from the Crystallography Open Database"}, "values": {"has_imaginary_modes": false, "highest_frequency_cm-1": 164, "optical_frequencies_at_gamma_cm-1": [46, 46, 83, 94, 94, 114, 128, 130, 136, 136, 140, 140], "highest_longitudinal_frequency_at_gamma_cm-1": 164, "frequencies_at_zone_boundary_cm-1": {"A": [21, 21, 42, 42, 56, 83, 94, 95, 95, 132, 132, 142, 142, 145, 155], "L": [34, 35, 58, 64, 71, 85, 90, 91, 122, 128, 139, 140, 141, 142, 147], "M": [45, 45, 50, 54, 77, 82, 86, 95, 123, 135, 135, 137, 140, 146, 146]}, "dispersion_cm-1": {"(ζ, 0, 0)": {"ζ = 0": [0, 0, 0, 46, 46, 83, 94, 94, 114, 128, 130, 136, 140, 140, 164], "ζ = 1/8*": [18, 19, 37, 47, 52, 81, 92, 93, 113, 128, 129, 135, 141, 142, 162], "ζ = 1/4*": [32, 37, 48, 61, 63, 80, 92, 92, 108, 127, 131, 134, 144, 145, 157], "ζ = 3/8*": [41, 48, 48, 58, 70, 80, 94, 96, 109, 131, 135, 135, 145, 146, 150], "ζ = 1/2": [45, 45, 50, 54, 77, 82, 86, 95, 123, 135, 135, 137, 140, 146, 146]}, "(ζ, ζ, 0)": {"ζ = 0": [0, 0, 0, 46, 46, 83, 94, 94, 114, 128, 130, 136, 140, 140, 164], "ζ = 1/6*": [34, 47, 54, 60, 62, 79, 89, 96, 106, 127, 130, 140, 144, 145, 155], "ζ = 1/4*": [44, 51, 52, 68, 72, 75, 86, 102, 115, 128, 133, 140, 142, 146, 148], "ζ = 1/3*": [48, 48, 54, 71, 71, 76, 89, 112, 112, 130, 130, 140, 140, 147, 149], "ζ = 1/2": [45, 45, 50, 54, 77, 82, 86, 95, 123, 135, 135, 137, 140, 146, 146]}, "(0, 0, ζ)": {"ζ = 0": [0, 0, 0, 46, 46, 83, 94, 94, 128, 130, 136, 136, 140, 140, 154], "ζ = 1/8*": [7, 7, 18, 45, 45, 83, 94, 94, 120, 135, 135, 136, 140, 140, 154], "ζ = 1/4*": [14, 14, 35, 44, 44, 83, 94, 94, 110, 134, 134, 141, 141, 141, 155], "ζ = 3/8*": [19, 19, 43, 43, 49, 83, 95, 95, 99, 133, 133, 142, 142, 144, 155], "ζ = 1/2": [21, 21, 42, 42, 56, 83, 94, 95, 95, 132, 132, 142, 142, 145, 155]}}, "density_of_states": {"bin_width_cm-1": 10, "percent_of_modes": [0, 0, 1, 5, 8, 10, 5, 9, 5, 7, 5, 4, 7, 12, 18, 3, 0]}, "mean_frequency_cm-1": 98, "mean_frequency_by_element_cm-1": {"Sr": 100, "Cd": 87, "Sb": 108}, "debye_temperature_of_the_mean_frequency_K": 189, "widest_gap_cm-1": 0, "zero_point_energy_meV_per_atom": 18.3, "vibrational_free_energy_meV_per_atom": {"50 K": 17, "100 K": 9, "200 K": -22, "298 K": -64, "600 K": -239, "1000 K": -531}, "vibrational_entropy_J_per_K_mol_atoms": {"50 K": 8.8, "100 K": 21.0, "200 K": 36.7, "298 K": 46.3, "600 K": 63.6, "1000 K": 76.3}, "isochoric_heat_capacity_J_per_K_mol_atoms": {"50 K": 13.6, "100 K": 20.8, "200 K": 23.8, "298 K": 24.4, "600 K": 24.8, "1000 K": 24.9}, "isochoric_specific_heat_at_298_K_J_per_g_K": 0.22, "mean_on_site_force_constant_N_per_m": {"Sr": 56, "Cd": 60, "Sb": 97}, "rms_displacement_along_one_axis_at_298_K_Å": {"Sr": 0.118, "Cd": 0.13, "Sb": 0.112}, "rms_displacement_along_one_axis_at_0_K_Å": {"Sr": 0.047, "Cd": 0.046, "Sb": 0.041}, "rms_displacement_by_axis_at_298_K_Å": {"Sr": {"c": 0.114, "perpendicular to c": 0.12}, "Cd": {"c": 0.136, "perpendicular to c": 0.127}, "Sb": {"c": 0.113, "perpendicular to c": 0.112}}}, "ground_state": {"method": "r²SCAN+rVV10", "program": "dft", "energy_above_hull_meV_per_atom": 0, "magnetic_order": "none"}, "notes_on_the_results": {"notes": ["The zone's boundary is listed only where a wave doubles the cell. The softest mode there has 46% of its kinetic energy on Sb, 37% on Cd and 17% on Sr, and moves the atoms mostly perpendicular to c.", "The spectrum has no gap wider than 6 cm⁻¹.", "The remaining notes are on the crystal's structure and ground state.", "In r²SCAN+rVV10, a gap as narrow as this crystal's is often half the real one, or less."]}, "run_times": {"this_property": ["r²SCAN+rVV10 single point (5 atoms, 576 k-points): 16 s on 4 vCPUs (AMD EPYC).", "r²SCAN+rVV10 single point, 22 runs: from 19 s (5 atoms, 576 k-points) to 45 s (10 atoms, 288 k-points) on 16 vCPUs, summing to 11 min.", "r²SCAN DFPT permittivity and Born charges with their ground state (5 atoms, 288 k-points, 1,125-point k-mesh for the density and further k-points of its own for the field's response): 60 s on 16 vCPUs (AMD EPYC).", "phonopy, phonon spectrum and thermal properties from given force constants (5 atoms): 3 s on 4 vCPUs (AMD EPYC).", "phonopy, phonon density of states from given force constants (5 atoms): 2 s on 4 vCPUs (AMD EPYC).", "phonopy, phonon dispersion from given force constants (5 atoms): 2 s on 4 vCPUs (AMD EPYC).", "Together these used 3.2 vCPU-hours."]}}